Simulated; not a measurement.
{"reaction": "RhCl3 → RhCl2 + Cl", "what": "Loss of Cl from rhodium trichloride as a radical, in the gas", "about": "Each species is calculated as one uncharged molecule in vacuum, in its lowest form found, whatever its form in a real solid, liquid or vapour. Molecules are chosen to fill series, and some have never been made.", "series": ["Loss of Cl from MCl3 as a radical, in the gas", "Loss of X from RhX3 as a radical, in the gas", "Loss of Cl from RhClₙ as a radical, in the gas"], "method": {"program": "The DFT code, in Gaussian basis sets, with all electrons and scalar relativity (X2C).", "structures": "Shapes, conformers and spins were searched with the learned potential OrbMol-v2. The lowest few of each spin were then relaxed in PBE0-D3(BJ), which also gave the harmonic vibrations. That used x2c-TZVPPall on C and H, and the energies' basis on other atoms.", "energies": "Single points on those structures, each with a search for lower electronic states, in x2c-TZVPPall (quadruple zeta from K on) with added diffuse functions, and with no counterpoise correction. Open shells are unrestricted, and so is a singlet where that lowers it. Each species has the spin that is lowest in ωB97M-V, which is the main method. ωB97M(2) is a double hybrid. Its second-order term can fail badly for a partly filled d shell, above all in the first row.", "CCSD(T)": "On restricted Hartree–Fock orbitals, in x2c-TZVPPall, plus MP2's change on going to x2c-QZVPPall with added diffuse functions. Hf to Hg instead have cc-pwCVTZ-PP and cc-pwCVQZ-PP, with core potentials. The valence is correlated, with any shells just under it, and the rest is frozen. It isn't extrapolated to a complete basis. Where CCSD(T)'s reference wasn't Hartree–Fock's lowest determinant, both runs of MP2 kept that reference, by maximum overlap. ", "thermal_terms": "An ideal gas at 1 bar, of rigid rotors with PBE0-D3(BJ)'s unscaled harmonic vibrations. The entropy of modes under about 100 cm⁻¹ is damped by Grimme's formula. Only one conformer counts, so entropies and free energies of floppy molecules are rough. All the methods share these terms, and the spin–orbit shift.", "charges_and_bond_orders": "Intrinsic charges and spin populations come from the DFT code's own form of intrinsic atomic orbitals, and bond orders are Wiberg–Mayer indices in similar orbitals.", "spin_orbit_coupling": "Its shift is that of self-consistent two-component PBE0, in a triple-zeta basis with spin–orbit core potentials on heavy atoms. A light degenerate radical has its first-order lowering instead, and a free F, Cl or Br atom has its hydride's shift plus that lowering (an atom's from the DFT code's built-in PBE atom)."}, "check_against_measurements": "This reaction counts as unchecked, as the check had too few cases like it. On 30 measured transition metals' bond enthalpies (nearly all to F, Cl or methyl, and none of them to Zr or Hf), ωB97M-V is off by a mean of 18 kJ/mol (4.8%), and passes the marks that were set beforehand.", "check_of_the_search": "Of 139 random reactions that were searched again, with 2.5 times the effort and other random starts, 0 of 263 species and 2 of 32 saddles came out over 4 kJ/mol lower. The largest fall in a barrier was 41 kJ/mol (13%). The reaction enthalpies moved by a mean of 0.1 kJ/mol (0.04%). That leaves out 1 whose repeat hadn't ended.", "doubts": ["Some of these results are doubtful; see the notes after them."], "products_less_reactants": {"enthalpy_at_298_K_kJ_per_mol": {"ωB97M-V": 190.3, "PBE0-D3(BJ)": 199.5, "r²SCAN-D4": 231.6, "ωB97M(2)": 212.4, "CCSD(T)": 201.4}, "agreement": "The 5 values agree on its sign. They span 41 kJ/mol, or 22% of ωB97M-V's.", "its_parts_kJ_per_mol": {"ωB97M-V electronic energy": 194.7, "spin–orbit shift": -3.3, "PBE0-D3(BJ) zero-point energy": -3.8, "heating to 298 K": 2.7}, "PBE0-D3(BJ)_entropy_at_298_K_J_per_mol_K": 121, "ωB97M-V_Gibbs_energy_at_1_bar_kJ_per_mol": {"298 K": 154, "500 K": 129, "700 K": 104}, "D3(BJ)_dispersion's_part_of_PBE0's_value_kJ_per_mol": 6.4}, "the_broken_bond_in_PBE0-D3(BJ)": {"ligand": "Cl", "distances_Å": {"Rh–Cl": 2.152}, "bond_order": 0.91, "relaxed_force_constant_N_per_m": 282, "ligand's_intrinsic_charge_e": -0.25, "ligand's_Bader_charge_e": -0.3, "electronic_energy_to_part_the_unrelaxed_fragments_kJ_per_mol": 272, "their_relaxation_afterwards_kJ_per_mol": {"the rest": -68, "the ligand": 0}}, "ceilings_on_the_rate": {"method": "A rough ceiling, as no path was searched: the equilibrium constant, times the rate at which the two products would rejoin if every collision of hard spheres 5 Å across did so, and at most kT/h. A barrier to rejoining, a change of spin or the need to line up makes the real rate lower, perhaps by powers of ten. It's the forward rate alone, in the high-pressure limit, so a small molecule at a reactor's pressure can be far slower, and a surface far faster. The rates aren't checked against measurements, and an error of 10 kJ/mol changes one 8-fold at 300 °C. The methods share their entropies, whose error can be tenfold too, and isn't in the spread.", "200 °C": {"log10_of_the_rate_per_s": {"ωB97M-V": -4.8, "PBE0-D3(BJ)": -5.8, "r²SCAN-D4": -9.4, "ωB97M(2)": -7.2, "CCSD(T)": -6.0}, "spread_across_methods_in_powers_of_ten": 4.6, "in_ωB97M-V": {"set_by": "the products' parting", "ΔH_kJ_per_mol": 191, "log10_of_the_prefactor_of_exp(−ΔH/RT)_per_s": 16.3}}, "300 °C": {"log10_of_the_rate_per_s": {"ωB97M-V": -1.1, "PBE0-D3(BJ)": -2.0, "r²SCAN-D4": -4.9, "ωB97M(2)": -3.2, "CCSD(T)": -2.2}, "spread_across_methods_in_powers_of_ten": 3.8, "in_ωB97M-V": {"set_by": "the products' parting", "ΔH_kJ_per_mol": 191, "log10_of_the_prefactor_of_exp(−ΔH/RT)_per_s": 16.3}}, "400 °C": {"log10_of_the_rate_per_s": {"ωB97M-V": 1.4, "PBE0-D3(BJ)": 0.7, "r²SCAN-D4": -1.8, "ωB97M(2)": -0.3, "CCSD(T)": 0.6}, "spread_across_methods_in_powers_of_ten": 3.2, "in_ωB97M-V": {"set_by": "the products' parting", "ΔH_kJ_per_mol": 192, "log10_of_the_prefactor_of_exp(−ΔH/RT)_per_s": 16.3}}}, "species": [{"species": "RhCl3", "name": "rhodium trichloride", "formula": "Cl3Rh", "spin": "singlet", "spins_tried": ["singlet", "triplet", "quintet"], "electronic_energies_of_other_low_spins_over_this_one_kJ_per_mol": {"triplet": {"ωB97M-V": 3.2, "PBE0-D3(BJ)": -13.1, "r²SCAN-D4": -21.0, "ωB97M(2)": 4.9}, "quintet": {"ωB97M-V": 36.2, "PBE0-D3(BJ)": 15.6, "r²SCAN-D4": -0.6, "ωB97M(2)": 41.7}}, "starts_relaxed": {"by the learned potential": 54, "by DFT, until clearly higher": 15}, "in_PBE0-D3(BJ)": {"bonds_to_the_centre": [{"ligand": "Cl", "count": 3, "distances_Å": {"Rh–Cl": 2.152}, "bond_order": 0.91, "relaxed_force_constant_N_per_m": 282, "ligand's_intrinsic_charge_e": -0.25}], "angles_degrees": {"Cl–Rh–Cl": [109]}, "centre's_charge_e": {"intrinsic": 0.76, "Bader": 0.91}, "dipole_moment_D": 1.58, "highest_filled_level_eV": -8.13, "orbital_gap_eV": 3.37, "zero_point_energy_kJ_per_mol": 9.2, "entropy_at_298_K_J_per_mol_K": 338, "strongest_harmonic_infrared_bands_[cm⁻¹,km/mol]": [[408, 7], [436, 87]], "atoms_Å": "Rh 0.000 0.000 0.000; Cl 0.479 -2.074 -0.318; Cl -2.028 0.350 -0.629; Cl 1.318 1.209 -1.196"}}, {"species": "RhCl2", "name": "rhodium dichloride", "formula": "Cl2Rh", "spin": "quartet", "⟨S²⟩_in_ωB97M-V": 3.759, "spins_tried": ["doublet", "quartet"], "electronic_energies_of_other_low_spins_over_this_one_kJ_per_mol": {"broken-symmetry doublet (a mixture of spins, with ⟨S²⟩ = 1.76 in ωB97M-V)": {"ωB97M-V": 43.3, "PBE0-D3(BJ)": 33.1, "r²SCAN-D4": 23.0, "ωB97M(2)": 42.3}}, "starts_relaxed": {"by the learned potential": 18, "by DFT, until clearly higher": 7}, "in_PBE0-D3(BJ)": {"bonds_to_the_centre": [{"ligand": "Cl", "count": 2, "distances_Å": {"Rh–Cl": 2.196}, "bond_order": 0.85, "relaxed_force_constant_N_per_m": 240, "ligand's_intrinsic_charge_e": -0.41}], "angles_degrees": {"Cl–Rh–Cl": [180]}, "centre's_charge_e": {"intrinsic": 0.83, "Bader": 0.91}, "centre's_intrinsic_spin_population": 2.4, "dipole_moment_D": 0.0, "highest_filled_level_eV": -8.35, "orbital_gap_eV": 3.57, "zero_point_energy_kJ_per_mol": 5.5, "entropy_at_298_K_J_per_mol_K": 294, "strongest_harmonic_infrared_bands_[cm⁻¹,km/mol]": [[434, 153]], "atoms_Å": "Rh 0.000 0.000 0.000; Cl -1.854 0.440 1.090; Cl 1.854 -0.440 -1.090"}}, {"species": "Cl", "name": "chlorine atom", "formula": "Cl", "smiles": "[Cl]", "spin": "doublet", "⟨S²⟩_in_ωB97M-V": 0.752}], "notes_on_the_results": {"doubts": ["The methods disagree on the spin of RhCl3: the triplet is lower in PBE0-D3(BJ) and r²SCAN-D4. Every value is for the singlet.", "The DFT code warned of RhCl2 in CCSD(T) (reference not lowest), so that method's value is less sure."]}, "run_times": ["search over shapes, conformers and spins, with the learned potential OrbMol-v2, 2 runs (3 to 4 atoms): 15 to 33 s each on 4 vCPUs (AMD EPYC).", "PBE0-D3(BJ) relaxations and vibrations, in the DFT code, 3 runs (1 to 4 atoms): 5 to 2,401 s each on 4 vCPUs (AMD EPYC, Intel Xeon).", "single points in four functionals, with PBE0's charges and bond orders, in the DFT code, 6 runs (1 to 4 atoms): 7 to 221 s each on 4 vCPUs (AMD EPYC, Intel Xeon).", "PBE0 single points without and with spin–orbit coupling, in the DFT code, 3 runs (2 to 4 atoms): 3 to 25 s each on 4 vCPUs (AMD EPYC).", "CCSD(T) in a triple-zeta basis, and MP2 in a quadruple-zeta one, in the DFT code, 3 runs (3 to 4 atoms): 38 to 96 s each on 8 vCPUs (AMD EPYC, Intel Xeon).", "CCSD(T) in a triple-zeta basis, and MP2 in a quadruple-zeta one, in the DFT code (1 atoms): 4 s on 4 vCPUs (AMD EPYC).", "PBE0-D3(BJ) single points of the two unrelaxed fragments, in the DFT code (3 atoms): 18 s on 4 vCPUs (AMD EPYC)."]}